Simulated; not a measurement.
{"formula": "InTa2Se2S2", "space_group": "Imm2", "property": "relaxed structure and formation energy", "method": {"name": "r²SCAN", "program": "dft", "known_error": "On compounds other than oxides and halides in our tests, it missed measured formation enthalpies by 0.06 eV per atom and volumes by 1.6% on average. Its competing phases and elements may have used any of our builds. Put on one zero, their energies agreed within 0.13 meV per atom in nine of ten, but about one magnetic run in fifty ended in another state."}, "notes": ["A learned potential took the relaxation's first steps, and DFT finished it. No distortion of lower symmetry was looked for, except any that an order of spins or orbitals brings, so the crystal may be unstable against one.", "The values with spin–orbit coupling rest on a further run, with no atom moved. All the others leave it out.", "The hull is built from a list of measured and predicted phases of these elements, in the same method. Most of those were relaxed by a learned potential and then loosely by DFT, which in a few left the potential's cell as it was.", "In our tests the cohesive energies of 22 transition metals missed by 0.4 eV per atom on average, and a compound carries its elements' errors in proportion.", "The states at the Fermi level are averaged over about 0.1 eV.", "Our list of phases has no other structure of this formula, so none was compared."], "values": {"formation_energy_eV_per_atom": -0.979, "energy_above_hull_meV_per_atom": 10, "cohesive_energy_eV_per_atom": 5.16, "band_gap_eV": 0.0, "states_at_fermi_level_per_eV_per_atom": 0.34, "unenhanced_sommerfeld_coefficient_mJ_per_K2_per_mol_of_atoms": 0.79, "density_g_per_cm3": 7.17, "volume_Å3_per_atom": 23.1, "magnetic_order": "none", "formation_energy_with_spin_orbit_eV_per_atom": -0.973, "band_gap_with_spin_orbit_eV": 0.0, "states_at_fermi_level_with_spin_orbit_per_eV_per_atom": 0.34, "dimensions_of_bonding": 3, "is_polar": true, "nearest_neighbours_Å": {"Ta–S": 2.44, "Ta–Se": 2.6, "In–Se": 3.15}, "neighbours": {"In": "2 Se at 3.15 Å, 4 S at 3.16 Å and 2 In at 3.42 Å", "Ta": "3 S (1 at 2.44 and 2 at 2.47 Å), 3 Se (2 at 2.60 and 1 at 2.63 Å) and 6 Ta (4 at 3.40 and 2 at 3.42 Å) [TaS₃Se₃ trigonal prism]", "Se": "3 Ta (2 at 2.60 and 1 at 2.63 Å) and 1 In at 3.15 Å", "S": "3 Ta (1 at 2.44 and 2 at 2.47 Å) and 2 In at 3.16 Å"}, "lowest_mixture_of_other_formulas": [{"formula": "Ta5S8", "space_group": "P6_3/mmc", "share_of_atoms": 0.464, "formation_energy_eV_per_atom": -1.24, "structure_is_by_analogy": true}, {"formula": "InTaSe2", "space_group": "P-6m2", "share_of_atoms": 0.214, "formation_energy_eV_per_atom": -0.745, "structure_is_from": "the Materials Project"}, {"formula": "InTa3Se6", "space_group": "P6_3/mcm", "share_of_atoms": 0.179, "formation_energy_eV_per_atom": -0.875, "structure_is_by_analogy": true}, {"formula": "InSe", "space_group": "P6_3/mmc", "share_of_atoms": 0.143, "formation_energy_eV_per_atom": -0.682, "structure_is_from": "the Materials Project"}], "energy_above_that_mixture_meV_per_atom": 10}, "structure": {"cell": {"a": 3.425, "b": 16.054, "c": 5.884}, "sites": [["In", "2a", 0, 0, 0], ["Ta", "4d", 0, 0.2511, 0.0329], ["Se", "4d", 0, 0.1428, 0.3674], ["S", "4d", 0, 0.3418, 0.3666]], "relaxed_in": "r²SCAN", "before_relaxation": {"source": "a calculated one, made by putting other elements into a structure from the Materials Project or the Crystallography Open Database and relaxing it with the learned potential PET-OMat", "space_group": "Imm2", "cell": {"a": 3.43, "b": 16.264, "c": 5.88}, "sites": [["In", "2a", 0, 0, 0], ["Ta", "4d", 0, 0.2502, 0.0297], ["Se", "4d", 0, 0.1431, 0.3657], ["S", "4d", 0, 0.3423, 0.3625]]}}, "notes_on_the_results": {"notes": ["Through its 2 Se and 4 S, In shares faces with 2 Ta, edges with 2 In, and corners with 12 Ta. Through its 3 Se and 3 S, Ta shares a face with 1 In, edges with 6 Ta, and corners with 6 In.", "The formation energy is relative to tetragonal In, bcc Ta, trigonal Se and orthorhombic S₈.", "No lower state came from starting with parallel or opposed spins."]}, "run_times": {"relaxation_and_ground_state": ["The learned potential PET-MAD, first guess at the structure, which DFT may not use (7 atoms): 16 s on 4 vCPUs (AMD EPYC).", "r²SCAN single point, 13 runs: from 6 s (7 atoms, 200 k-points, light settings) to 82 s (14 atoms, 120 k-points, spin-polarised, light settings) on 4 vCPUs, summing to 5.5 min.", "r²SCAN relaxation, 2 runs (7 atoms): 35 s (288 k-points, 7 steps) and 35 s (675 k-points, 5 steps) on 4 vCPUs (AMD EPYC).", "r²SCAN single point with band energies (7 atoms, 288 k-points, bands at 229 k-points): 25 s on 4 vCPUs (AMD EPYC 9R45).", "r²SCAN single point with density of states (7 atoms, 135 k-points, 1,080-point k-mesh for the density of states): 35 s on 4 vCPUs (Intel Xeon Platinum 8488C).", "r²SCAN+SOC single point with density of states (7 atoms, 135 k-points, 1,080-point k-mesh for the density of states): 3 s on one H100 GPU.", "Together these used 32 vCPU-minutes and 3 s of an H100."]}}